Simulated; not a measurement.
{"series": "The ions of IrCl₃₋ₙ(NH2)ₙ, in the gas", "what_changes": "the number of Cl ligands that NH2 replaces, n", "about": "These values are gathered from the members' own records, and the series may have further members that aren't given here. A pair of members is compared in the methods that have both. The methods disagree on it if two put it in opposite orders, each by more than any stated margin, and it's otherwise too close to tell if one is within that margin. Signs are counted likewise. A percentage is null where the mean size is within the margin. Agreement between methods doesn't show that they're right.", "quantities": [{"quantity": "the vertical ionisation energy, in eV", "methods_and_checks": ["Single points in PySCF, in a triple-zeta basis with diffuse functions (quadruple zeta for CCSD(T)), on ωB97X-D3(BJ) structures, with a shared spin–orbit shift and, unless the value is vertical, zero-point energy. A member may never have been made. The check that follows covers only the members that are marked as within it. On 24 measured vertical ionisation energies of transition metals' compounds (d⁰ and d¹⁰ halides and oxides, metallocenes and two carbonyls), ωB97M-V is off by a mean of 0.22 eV (2.3%), which passes the limit of 5% that was set beforehand, as do its trends."], "members": [{"member": "IrCl3", "ωB97M-V": 9.9, "PBE0-D3(BJ)": 9.67, "r²SCAN-D4": 9.42, "B2GP-PLYP-D3(BJ)": 9.62, "CCSD(T)": 9.77}, {"member": "IrCl2(NH2)", "ωB97M-V": 8.72, "PBE0-D3(BJ)": 8.54, "r²SCAN-D4": 8.28, "B2GP-PLYP-D3(BJ)": 8.62, "CCSD(T)": 8.66}, {"member": "Ir(NH2)3", "ωB97M-V": 7.64, "PBE0-D3(BJ)": 7.53, "r²SCAN-D4": 7.45, "B2GP-PLYP-D3(BJ)": 7.65, "CCSD(T)": 7.72}], "agreement": {"margin": 0.05, "all methods": {"on_each_member's_sign": {"agree": 3, "disagree": 0}, "on_each_pair's_order": {"agree": 3, "disagree": 0}}, "PBE0-D3(BJ) against ωB97M-V": {"on_each_member's_sign": {"agree": 3, "disagree": 0}, "on_each_pair's_order": {"agree": 3, "disagree": 0}, "mean_difference": -0.173, "mean_absolute_difference_as_percent_of_the_mean_size": 2.0, "mean_absolute_difference_in_changes_between_members_as_percent_of_their_mean_size": 5.3}, "r²SCAN-D4 against ωB97M-V": {"on_each_member's_sign": {"agree": 3, "disagree": 0}, "on_each_pair's_order": {"agree": 3, "disagree": 0}, "mean_difference": -0.37, "mean_absolute_difference_as_percent_of_the_mean_size": 4.2, "mean_absolute_difference_in_changes_between_members_as_percent_of_their_mean_size": 12.8}, "B2GP-PLYP-D3(BJ) against ωB97M-V": {"on_each_member's_sign": {"agree": 3, "disagree": 0}, "on_each_pair's_order": {"agree": 3, "disagree": 0}, "mean_difference": -0.123, "mean_absolute_difference_as_percent_of_the_mean_size": 1.5, "mean_absolute_difference_in_changes_between_members_as_percent_of_their_mean_size": 12.8}, "CCSD(T) against ωB97M-V": {"on_each_member's_sign": {"agree": 3, "disagree": 0}, "on_each_pair's_order": {"agree": 3, "disagree": 0}, "mean_difference": -0.0367, "mean_absolute_difference_as_percent_of_the_mean_size": 1.0, "mean_absolute_difference_in_changes_between_members_as_percent_of_their_mean_size": 9.3}}}, {"quantity": "the adiabatic ionisation energy, in eV", "methods_and_checks": ["Single points in PySCF, in a triple-zeta basis with diffuse functions (quadruple zeta for CCSD(T)), on ωB97X-D3(BJ) structures, with a shared spin–orbit shift and, unless the value is vertical, zero-point energy. A member may never have been made. Each ion has the lowest form that any start reached. Other isomers weren't searched for, and may lie lower. The check that follows covers only the members that are marked as within it. On 23 measured adiabatic ionisation energies of transition metals' compounds (small oxides, carbonyls, Cp compounds and three monofluorides), ωB97M-V is off by a mean of 0.22 eV (2.9%), which passes the limit of 5% that was set beforehand, as do its trends."], "members": [{"member": "IrCl3", "note": "The quartet of IrCl3⁺ lies too close to its doublet to be sure of its spin.", "ωB97M-V": 9.59, "PBE0-D3(BJ)": 9.38, "r²SCAN-D4": 9.19, "B2GP-PLYP-D3(BJ)": 9.26, "CCSD(T)": 9.43}, {"member": "IrCl2(NH2)", "ωB97M-V": 8.67, "PBE0-D3(BJ)": 8.47, "r²SCAN-D4": 8.23, "B2GP-PLYP-D3(BJ)": 8.56, "CCSD(T)": 8.62}, {"member": "Ir(NH2)3", "ωB97M-V": 7.66, "PBE0-D3(BJ)": 7.55, "r²SCAN-D4": 7.48, "B2GP-PLYP-D3(BJ)": 7.68, "CCSD(T)": 7.75}], "agreement": {"margin": 0.05, "all methods": {"on_each_member's_sign": {"agree": 3, "disagree": 0}, "on_each_pair's_order": {"agree": 3, "disagree": 0}}, "PBE0-D3(BJ) against ωB97M-V": {"on_each_member's_sign": {"agree": 3, "disagree": 0}, "on_each_pair's_order": {"agree": 3, "disagree": 0}, "mean_difference": -0.173, "mean_absolute_difference_as_percent_of_the_mean_size": 2.0, "mean_absolute_difference_in_changes_between_members_as_percent_of_their_mean_size": 5.2}, "r²SCAN-D4 against ωB97M-V": {"on_each_member's_sign": {"agree": 3, "disagree": 0}, "on_each_pair's_order": {"agree": 3, "disagree": 0}, "mean_difference": -0.34, "mean_absolute_difference_as_percent_of_the_mean_size": 3.9, "mean_absolute_difference_in_changes_between_members_as_percent_of_their_mean_size": 13.5}, "B2GP-PLYP-D3(BJ) against ωB97M-V": {"on_each_member's_sign": {"agree": 3, "disagree": 0}, "on_each_pair's_order": {"agree": 3, "disagree": 0}, "mean_difference": -0.14, "mean_absolute_difference_as_percent_of_the_mean_size": 1.8, "mean_absolute_difference_in_changes_between_members_as_percent_of_their_mean_size": 18.1}, "CCSD(T) against ωB97M-V": {"on_each_member's_sign": {"agree": 3, "disagree": 0}, "on_each_pair's_order": {"agree": 3, "disagree": 0}, "mean_difference": -0.04, "mean_absolute_difference_as_percent_of_the_mean_size": 1.2, "mean_absolute_difference_in_changes_between_members_as_percent_of_their_mean_size": 13.0}}}, {"quantity": "the adiabatic electron affinity, in eV", "methods_and_checks": ["Single points in PySCF, in a triple-zeta basis with diffuse functions (quadruple zeta for CCSD(T)), on ωB97X-D3(BJ) structures, with a shared spin–orbit shift and, unless the value is vertical, zero-point energy. A member may never have been made. Each ion has the lowest form that any start reached. Other isomers weren't searched for, and may lie lower. The check that follows covers only the members that are marked as within it. On 36 measured adiabatic electron affinities of transition metals' compounds (mostly oxides and carbonyls, with only two halides), ωB97M-V is off by a mean of 0.20 eV (9.8%), which passes the limit of 12% that was set beforehand, as do its trends."], "members": [{"member": "IrCl3", "note": "The quartet of IrCl3⁻ lies too close to its doublet to be sure of its spin.", "ωB97M-V": 3.55, "PBE0-D3(BJ)": 3.27, "r²SCAN-D4": 3.1, "B2GP-PLYP-D3(BJ)": 3.36, "CCSD(T)": 3.46}, {"member": "IrCl2(NH2)", "ωB97M-V": 2.48, "PBE0-D3(BJ)": 2.26, "r²SCAN-D4": 2.19, "B2GP-PLYP-D3(BJ)": 2.22, "CCSD(T)": 2.34}, {"member": "Ir(NH2)3", "ωB97M-V": 0.0, "PBE0-D3(BJ)": -0.12, "r²SCAN-D4": -0.11, "B2GP-PLYP-D3(BJ)": -0.09, "CCSD(T)": 0.05}], "agreement": {"margin": 0.05, "all methods": {"on_each_member's_sign": {"agree": 2, "disagree": 0, "too_close_to_tell": 1}, "on_each_pair's_order": {"agree": 3, "disagree": 0}}, "PBE0-D3(BJ) against ωB97M-V": {"on_each_member's_sign": {"agree": 2, "disagree": 0, "too_close_to_tell": 1}, "on_each_pair's_order": {"agree": 3, "disagree": 0}, "mean_difference": -0.207, "mean_absolute_difference_as_percent_of_the_mean_size": 10.3, "mean_absolute_difference_in_changes_between_members_as_percent_of_their_mean_size": 4.5}, "r²SCAN-D4 against ωB97M-V": {"on_each_member's_sign": {"agree": 2, "disagree": 0, "too_close_to_tell": 1}, "on_each_pair's_order": {"agree": 3, "disagree": 0}, "mean_difference": -0.283, "mean_absolute_difference_as_percent_of_the_mean_size": 14.1, "mean_absolute_difference_in_changes_between_members_as_percent_of_their_mean_size": 9.6}, "B2GP-PLYP-D3(BJ) against ωB97M-V": {"on_each_member's_sign": {"agree": 2, "disagree": 0, "too_close_to_tell": 1}, "on_each_pair's_order": {"agree": 3, "disagree": 0}, "mean_difference": -0.18, "mean_absolute_difference_as_percent_of_the_mean_size": 9.0, "mean_absolute_difference_in_changes_between_members_as_percent_of_their_mean_size": 4.8}, "CCSD(T) against ωB97M-V": {"on_each_member's_sign": {"agree": 2, "disagree": 0, "too_close_to_tell": 1}, "on_each_pair's_order": {"agree": 3, "disagree": 0}, "mean_difference": -0.06, "mean_absolute_difference_as_percent_of_the_mean_size": 4.6, "mean_absolute_difference_in_changes_between_members_as_percent_of_their_mean_size": 5.4}}}, {"quantity": "the peak of the total cross section for ionisation by electrons, in Å²", "methods_and_checks": ["The binary-encounter-Bethe (BEB) model, on PySCF's Hartree–Fock orbitals with its threshold moved to DFT's ionisation energy, or on G₀W₀'s levels from ωB97X-D3(BJ). Both have core potentials beyond Ne. On 1 measured peak cross section of a transition metal's compound, BEB on Hartree–Fock's levels is off by 0.30 Å² (2.0%), but that is too few to judge."], "members": [{"member": "IrCl3", "BEB on Hartree–Fock's levels": 13.4, "BEB on G₀W₀'s levels": 16.2}, {"member": "IrCl2(NH2)", "BEB on Hartree–Fock's levels": 14.1, "BEB on G₀W₀'s levels": 16.8}, {"member": "Ir(NH2)3", "BEB on Hartree–Fock's levels": 14.3, "BEB on G₀W₀'s levels": 17.4}], "agreement": {"BEB on G₀W₀'s levels against BEB on Hartree–Fock's levels": {"on_each_member's_sign": {"agree": 3, "disagree": 0}, "on_each_pair's_order": {"agree": 3, "disagree": 0}, "mean_difference": 2.87, "mean_absolute_difference_as_percent_of_the_mean_size": 20.6, "mean_absolute_difference_in_changes_between_members_as_percent_of_their_mean_size": 44.4}}}, {"quantity": "the mean static electronic polarisability, in Å³", "methods_and_checks": ["ωB97M-V without its VV10 term, in PySCF, with all electrons in x2c-TZVPPall and diffuse functions. The polarisability is the electronic part alone, from the dipole in small static fields. The check that follows covers only the members that are marked as within it. On 16 measured polarisabilities (of hydrides, halides, three metallocenes and OsO4), ωB97M-V is off by a mean of 0.31 Å³ (3.6%), which passes the limit of 6% that was set beforehand, as do its trends."], "members": [{"member": "IrCl3", "ωB97M-V": 12.9}, {"member": "IrCl2(NH2)", "ωB97M-V": 11.8}, {"member": "Ir(NH2)3", "ωB97M-V": 10.7}]}]}